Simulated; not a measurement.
{"formula": "CdGa2Te4", "space_group": "I-4", "property": "surface energy and band edges", "of": {"face": "(1 0 3)", "terminations": ["Te, with Ga at 0.55 Å beneath it as cut", "Te, with Cd at 0.46 Å beneath it as cut"]}, "method": {"name": "r²SCAN+rVV10 on a slab", "program": "dft"}, "notes": ["The cut breaks 4.4 Ga–Te (2.63 to 2.64 Å) and 1.5 Cd–Te (2.82 Å) bonds per nm², for the two new faces together.", "The slab's two sides differ, so its energy and stress are their means, and any pair of numbers is in the order of the terminations.", "The slab is bare and stoichiometric. A learned potential (PET-OMat) chose its cut.", "The values leave out spin–orbit coupling.", "The remaining notes are on the crystal's structure and ground state.", "The gap in r²SCAN+rVV10 is typically 20 to 30% too narrow, by our tests.", "With spin–orbit coupling a gap in r²SCAN+rVV10 is usually too narrow, so it needn't be nearer the real one than the gap without."], "caution": "Some of these results are doubtful; see the notes after them.", "values": {"mean_surface_energy_J_per_m2": null, "ionisation_energy_eV": null, "electron_affinity_eV": null}, "structure": {"cell": {"a": 6.166, "c": 11.767}, "sites": [["Cd", "2a", 0, 0, 0], ["Ga", "2b", 0, 0, 0.5], ["Ga", "2c", 0, 0.5, 0.25], ["Te", "8g", 0.2238, 0.2481, 0.6386]], "relaxed_in": "r²SCAN+rVV10", "starting_structure": "a measured one from the Crystallography Open Database", "slab": {"atoms": 42, "thickness_A": 19.9, "surface_cell": {"a": 6.17, "b": 11.39, "gamma": 105.7}}}, "ground_state": {"method": "r²SCAN+rVV10", "program": "dft", "energy_above_hull_meV_per_atom": 0, "magnetic_order": "none"}, "notes_on_the_results": {"notes": ["As cut, the slab has an electric field inside, from a polar cut or from charge that passes between its sides, and it wasn't relaxed. Another termination of this face needn't have one. Such a field tilts a slab's levels, and makes its energy depend on its thickness. So its figures are unreliable, and none is given as a value."], "on_the_method": {"known_error": "None applies, since it gives no value."}}, "run_times": {"this_property": ["The learned potential PET-OMat, first guess at the structure, which DFT may not use (7 atoms): 7 s on 4 vCPUs (AMD EPYC).", "The learned potential PET-OMat, screening and relaxations of candidate slabs, 4 runs (at most 128 atoms): from 66 s (1 face) to 4.0 min (13 faces) on 16 vCPUs, summing to 8.0 min.", "r²SCAN+rVV10 single point, 26 runs: from 11 s (14 atoms, 40 k-points) to 3.1 min (56 atoms, 45 k-points, cell with vacuum) on 16 vCPUs (AMD EPYC), summing to 31 min.", "r²SCAN+rVV10 single point, 4 runs: from 10 s (7 atoms, 54 k-points) to 23 s (14 atoms, 45 k-points) on 4 vCPUs (AMD EPYC), summing to 62 s.", "r²SCAN+rVV10 single point, 2 runs (7 atoms): 40 s (64 k-points) and 2.1 min (960 k-points) on 4 vCPUs.", "r²SCAN+rVV10 relaxation in a fixed cell, 4 runs (cell with vacuum): from 81 s (56 atoms, 4 k-points, 9 steps) to 3.3 min (84 atoms, 4 k-points, 9 steps) on 16 vCPUs (AMD EPYC), summing to 8.4 min.", "r²SCAN+rVV10 single point with band energies, 2 runs (cell with vacuum): 3.6 min (56 atoms, 15 k-points, bands at 17 k-points) and 5.5 min (84 atoms, 6 k-points, bands at 14 k-points) on 16 vCPUs (AMD EPYC).", "r²SCAN+rVV10 single point with band energies, 2 runs (7 atoms, bands at 1 k-point): 6 s (32 k-points) and 8 s (4×4×4 k-mesh) on 4 vCPUs (AMD EPYC).", "HSE06 single point with band energies (7 atoms, 4×4×4 k-mesh, bands at 1 k-point): 20 s on 16 vCPUs (AMD EPYC 9R45).", "HSE06 single point, 2 runs (cell with vacuum): 3.7 min (56 atoms, 4 k-points) and 4.5 min (42 atoms, 6 k-points) on 16 vCPUs (AMD EPYC).", "Together these used 18 vCPU-hours.", "These runs were for 8 cuts of its faces together."]}}